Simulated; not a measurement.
{"formula": "Pb2PuI6", "space_group": "C2/m", "property": "magnetic ordering temperature, exchange couplings and magnons", "method": {"name": "r²SCAN linear response, with a classical Monte Carlo", "program": "The DFT code and UppASD 6.0.2", "known_error": "Our tests had too few crystals with such spins to give its error, but a weak ferromagnet's temperature can be over ten times too high."}, "notes": ["These values belong to the calculated collinear order, which may well not be the real one, and another order would have others.", "The spins are turned slightly, with all the electrons free to relax, and the energy is mapped on E = −Σ J e·e over pairs of unit vectors, so a positive J favours parallel spins.", "The response is on a k-mesh of 240 points, with 102 empty bands and a smearing of 0.1 eV.", "The Curie–Weiss temperature is much rougher than an ordering temperature, and can have the wrong sign where couplings compete.", "The remaining notes are on the crystal's structure and ground state.", "A partly filled 5f shell has several states in r²SCAN, and a calculation can end in one that is up to 0.1 eV per atom above the lowest, with another gap and another ranking of the magnetic orders. In our tests, r²SCAN's volumes for metals with moments on plutonium ran from 6% too small to 10% too large.", "The ground state's moments on plutonium are the spins alone, without the orbital moments that spin–orbit coupling brings. The real moments on plutonium, and their order, may be quite different, and in many such metals they vanish.", "DFT can miss strong correlation in the 5f bands of plutonium, so the real states at the Fermi level may be quite different.", "Without a U, r²SCAN+rVV10 can turn an insulating oxide or halide with moments into a metal.", "r²SCAN+rVV10 can give a metal moments that are too large, or that the real one lacks, and can choose the wrong order."], "caution": "Some of these results are doubtful; see the notes after them.", "structure": {"cell": {"a": 16.104, "b": 4.576, "c": 10.582, "beta": 101.54}, "sites": [["Pb", "4i", 0.3331, 0, 0.6669], ["Pu", "2a", 0, 0, 0], ["I", "4i", 0.0223, 0, 0.3087], ["I", "4i", 0.3113, 0, 0.356], ["I", "4i", 0.358, 0, 0.9784]], "relaxed_in": "r²SCAN+rVV10", "starting_structure": "a calculated one from the Alexandria database"}, "values": {"curie_temperature_K": null}, "ground_state": {"method": "r²SCAN+rVV10", "program": "dft", "energy_above_hull_meV_per_atom": 55, "magnetic_order": "ferromagnetic", "kind_of_order_is_decided_in_this_method": false}, "notes_on_the_results": {"notes": ["Because of the f moments of Pu, none of the figures below is given as a value.", "In this calculation it is an insulator, with a gap of 0.13 eV. That is judged on a k-mesh, between whose points so narrow a gap may close. Its spins are Pu 5.98 μB, with what they induce around them. Spin–orbit coupling is left out, and the functional describes the f moments of Pu badly, so what follows may be far from the truth.", "The chief couplings in meV, each with the first atom's number of such neighbours: Pu–Pu +9.8 (2 at 4.58 Å), +0.04 (4 at 8.37 Å), +0.5 (2 at 9.15 Å), +0.01 (6 at 10.58 Å).", "All of one atom's couplings add up to: Pu +20.6 meV. The model fades them out between 7 and 14 Å, and each sum is of the faded ones, though the chief couplings are given whole.", "In the model this order is stable against every small turn, so no spiral, canting or other order lies lower.", "In a classical Monte Carlo (UppASD) it orders at 9.5 K, against 80 K in mean field. Its couplings of over a twentieth of the strongest join the spins only into chains. The Monte Carlo's figure then rests on what little holds the order together, and on the shape of the sample that was simulated, so it isn't given as a value. Whether and where the real crystal orders would also depend on quantum fluctuations and on the anisotropy, which is left out. The Curie–Weiss temperature is +80 K for these classical spins, and would be (S + 1)/S times that for quantum spins S with the same magnons.", "Magnons, by UppASD's linear spin-wave theory without anisotropy: their band is 13 meV wide, and the stiffness D of ħω = Dq² is 3.7 meV Å², the geometric mean of three principal values that run from 0.41 to 80. That is an exchange stiffness A of 0.02 pJ/m.", "The remaining notes are on the crystal's structure and ground state.", "The magnetic order is undecided, since the lowest states are too close to rank with confidence.", "The magnetic order is in doubt, since the runs that ranked the orders may have filled the orbitals differently.", "Spin–orbit coupling takes the ground state's density of states at the Fermi level from 0.09 to 0.57 per eV per atom. So large a change may come from a sharp peak, and is then unreliable."]}, "run_times": {"this_property": ["r²SCAN single point (9 atoms, 48 k-points, spin-polarised, light settings): 47 s on 4 vCPUs (Intel Xeon).", "r²SCAN single point with exchange couplings (9 atoms, 240 k-points, spin-polarised): 16 min on 32 vCPUs (Intel Xeon).", "UppASD, classical Heisenberg Monte Carlo temperature scan with the model's ground state and spin waves (1 spin and 18 couplings per cell, supercells of some thousands of spins): 20 s on 16 vCPUs (AMD EPYC).", "Together these used 8.6 vCPU-hours."]}}